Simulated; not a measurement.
{"material": "amorphous Si₆₈Li₂₁Y₁₁ oxide", "nominal_atomic_percent": {"Li": 7.98, "O": 61.98, "Si": 25.86, "Y": 4.18}, "how_its_cells_were_made": "The learned potential PET-MAD-S 1.6 cooled 6 melts of about 99 atoms (starting temperature 4300 to 4500 K) at 120 K/ps, with its pressure corrected to DFT's, to 45% of their starting temperature, and then to 300 K in a few ps. VASP, in r²SCAN+rVV10 without spin, then relaxed each glass's atoms and volume at 0 K. Springs kept the hot anions from pairing. So fast a quench leaves more disorder than a real glass has, and the composition may really crystallise or unmix.", "cell": "Number 4 of 6. One cell's values scatter about the glass's.", "atoms_in_the_cell": {"Li": 8, "O": 62, "Si": 26, "Y": 4}, "structure": {"method": "A learned potential's quench, last relaxed in r²SCAN+rVV10 by our DFT code.", "cubic_cell_side_angstrom": 10.904, "positions_angstrom": {"Li": [[5.19, 1.9, 5.66], [3.87, 9.49, 3.17], [3.76, 6.55, 8.6], [8.59, 10.47, 7.74], [0.54, 5.52, 9.49], [8.69, 7.88, 5.63], [1.65, 10.36, 2.16], [4.48, 2.93, 9.13]], "O": [[0.1, 3.67, 0.09], [4.74, 3.98, 5.91], [6.11, 2.2, 9.74], [2.11, 9.61, 10.64], [9.52, 8.11, 2.84], [8.46, 3.54, 9.77], [1.2, 7.34, 9.64], [0.42, 4.35, 2.58], [3.7, 0.9, 10.4], [0.73, 5.1, 5.13], [8.31, 10.32, 3.9], [6.03, 0.02, 5.27], [7.56, 7.3, 1.25], [8.78, 5.91, 5.85], [7.6, 5.88, 8.2], [2.32, 3.35, 6.73], [10.53, 10.11, 7.78], [3.94, 4.63, 8.42], [1.26, 2.66, 4.36], [1.05, 7.6, 5.57], [5.8, 4.62, 0.94], [8.3, 8.35, 7.56], [5.58, 9.53, 0.23], [0.73, 1.31, 6.44], [1.18, 1.19, 10.69], [4.34, 7.73, 2.28], [2.94, 5.89, 6.34], [2.03, 9.27, 3.61], [5.42, 6.23, 4.59], [1.81, 9.88, 6.26], [9.77, 9.54, 10.56], [3.8, 2.85, 1.2], [5.98, 9.87, 2.82], [5.71, 1.1, 1.27], [5.83, 7.32, 6.95], [8.89, 3.6, 1.74], [10.3, 10.5, 2.13], [5.27, 1.32, 7.47], [4.31, 8.64, 5.25], [3.45, 5.44, 1.54], [1.89, 7.51, 1.3], [9.11, 3.83, 7.26], [8.01, 1.54, 7.96], [4.85, 3.98, 3.33], [2.51, 6.38, 3.75], [3.29, 1.26, 5.47], [9.61, 3.72, 4.48], [4.43, 9.53, 8.54], [7.05, 4.15, 4.77], [6.41, 7.93, 9.4], [10.46, 2.18, 8.85], [2.09, 0.22, 8.41], [6.78, 10.57, 9.0], [6.9, 8.4, 4.83], [3.75, 7.42, 10.29], [8.44, 5.87, 3.33], [3.32, 0.24, 2.04], [7.86, 10.64, 1.12], [9.58, 1.32, 0.25], [9.89, 5.98, 1.13], [10.21, 6.12, 8.19], [10.58, 9.6, 4.72]], "Si": [[4.46, 4.2, 1.77], [8.97, 2.78, 8.47], [1.23, 9.09, 4.93], [1.97, 2.11, 5.72], [9.68, 9.63, 3.37], [4.04, 1.25, 1.09], [5.52, 7.65, 5.37], [5.69, 9.44, 9.48], [10.21, 4.38, 1.39], [2.29, 0.19, 10.02], [1.84, 6.25, 5.19], [2.28, 7.96, 10.67], [7.07, 7.39, 7.99], [10.8, 2.14, 10.43], [6.29, 10.47, 1.36], [8.99, 5.43, 7.44], [0.28, 3.92, 4.12], [6.77, 9.96, 4.26], [9.43, 10.65, 0.72], [3.0, 6.85, 2.3], [5.51, 4.64, 4.65], [0.94, 10.86, 7.27], [6.46, 1.24, 8.52], [8.83, 6.83, 2.07], [3.5, 4.44, 6.91], [8.49, 4.87, 4.58]], "Y": [[10.26, 8.26, 8.92], [5.55, 6.95, 0.65], [7.28, 2.95, 0.52], [4.15, 10.45, 6.55]]}}, "density": {"method": "The volume that VASP's r²SCAN+rVV10 gave after the learned potential's quench.", "known_error": "It was 4% from the measured density (root mean square) in 45 oxide glasses and dense films.", "g_per_cm3": 2.73}, "thermal_conductivity": {"method": "Calculated by the harmonic theory of Allen and Feldman, in r²SCAN+rVV10 without spin, by our plane-wave PAW DFT code. That relaxed the cell's atoms again at its volume, to 0.003 eV/Å, and found its force constants by perturbation theory, at 500 eV and Γ. They were interpolated to 4×4×4 wavevectors, with the long-ranged forces of the Born charges. A mode's diffusivity sums its couplings to the others by the heat flux, and we gave that sum's delta function a Gaussian's standard deviation of 1.4 meV, which is four spacings of the lower half of the modes. The modes have Bose–Einstein statistics, and the structure is frozen at every temperature. Anharmonicity, the long free paths of sound waves, any electrons' heat and a film's interfaces are left out.", "known_error": "It usually reads low, and it failed its check on films. For about 55 bulk oxide glasses at room temperature, it gave a median 0.8 of the measured value, and 0.65 to 1.1 for eight in ten. About a quarter of those were measured as diffusivities, which we multiplied by our own heat capacities. For 19 oxide and nitride films the median was 0.8 too, but that range was 0.5 to 1.6, and it predicted the changes between one laboratory's films no better than assuming none. In–Zn and In–Ga–Zn oxides read 0.45 to 0.75, and no oxide of Hf or Zr could be checked. Other temperatures are nearly unchecked, and the cold values can be much lower still, as Si₃N₄'s was at 100 K.", "at_300_k_w_per_m_k": 0.913, "along_x_y_and_z_at_300_k_w_per_m_k": [0.85, 0.998, 0.891], "by_temperature_w_per_m_k": {"100 K": 0.453, "150 K": 0.631, "200 K": 0.755, "250 K": 0.845, "300 K": 0.913, "400 K": 1.01, "500 K": 1.06, "600 K": 1.1}}, "dielectric_response": {"method": "Perturbation theory in r²SCAN+rVV10 by our DFT code, on a shifted 2×2×2 mesh, with the ions' part from the harmonic modes at Γ. One soft mode can dominate that part in a cell.", "known_error": "These weren't themselves checked against measurements. In 356 oxide cells both constants were a median 2% above those of a method in VASP, whose static constant erred by about 25% against measured oxides. That one was 1.6 to 1.8 times too high for five of nine films with much La or Zr, and only 0.4 to 0.6 of the four highest measured constants, those of Nb₂O₅, SrTa₂O₆, LaLuO₃ and a bismuth borate.", "electronic_dielectric_constant": 2.47, "static_dielectric_constant": 6.84, "mean_born_charges_e": {"Li": 1.1, "O": -1.71, "Si": 3.19, "Y": 3.52}}, "run_times": ["r²SCAN+rVV10 relaxation, perturbation theory with a field and Allen–Feldman sums in our DFT code (100 atoms): 471 s on 16 vCPUs (AMD EPYC)."]}